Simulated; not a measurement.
{"formula": "La2Zn3Al5", "space_group": "Ibam", "property": "plasma frequency and Fermi velocity", "method": {"name": "r²SCAN", "program": "The DFT code and BoltzTraP2 26.3.1", "known_error": "In our tests on 28 metals, its plasma frequencies missed the measured ones by 13% in the median and were mostly too high, most of all in the magnets Fe and FeSn, at 1.7 and 2.6 times the measured."}, "notes": ["BoltzTraP2 interpolated the bands from 4508 irreducible k-points. The sums over the Fermi surface are at 300 K, without spin–orbit coupling. The plasma frequency is Drude's, unscreened. All electrons are taken to have one mean free path λ, which isn't calculated. Correlations that make electrons heavier are left out."], "structure": {"cell": {"a": 10.882, "b": 12.162, "c": 6.073}, "sites": [["La", "8j", 0.2472, 0.1263, 0], ["Zn", "4a", 0, 0, 0.25], ["Zn", "8j", 0.137, 0.3782, 0], ["Al", "4b", 0.5, 0, 0.25], ["Al", "8g", 0, 0.2571, 0.25], ["Al", "8j", 0.1336, 0.8773, 0]], "relaxed_in": "r²SCAN", "starting_structure": "a calculated one from the Alexandria database"}, "values": {"plasma_frequency_eV": 3.59, "rms_fermi_velocity_1e5_m_per_s": 6.06, "resistivity_times_mean_free_path_1e-16_ohm_m2": 26.7, "lowest_plasma_frequency_eV": 2.64, "highest_plasma_frequency_eV": 4.04, "resistivity_times_mean_free_path_along_best_axis_1e-16_ohm_m2": 22.5, "resistivity_times_mean_free_path_along_worst_axis_1e-16_ohm_m2": 39.3}, "ground_state": {"method": "r²SCAN", "program": "dft", "energy_above_hull_meV_per_atom": 1, "magnetic_order": "none"}, "notes_on_the_results": {"notes": ["The plasma frequency is 4.04 eV along c, 3.94 along b and 2.64 along a, with a root mean square of 3.59. On their own k-mesh, these sums have 0.27 states per eV and atom at the Fermi level.", "The resistivity times λ is 22.5 × 10⁻¹⁶ Ω m² along c, 23.6 along b and 39.3 along a, with a harmonic mean of 26.7."]}, "run_times": {"this_property": ["r²SCAN single point with band energies, 14 runs (20 atoms, 144 k-points): from 17 s (bands at 51 k-points) to 2.2 min (bands at 1,503 k-points) on 16 vCPUs (AMD EPYC), summing to 16 min.", "BoltzTraP2, band interpolation and Boltzmann transport, 5 runs (20 atoms): from 3 s (6 bands, 51 irreducible k-points) to 19 s (7 bands, 1,718 irreducible k-points) on 4 vCPUs (Intel Xeon), summing to 38 s.", "BoltzTraP2, band interpolation and Boltzmann transport (20 atoms, 7 bands, 4,508 irreducible k-points): 65 s on 32 vCPUs (AMD EPYC).", "Together these used 4.9 vCPU-hours."]}}